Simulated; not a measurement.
{"formula": "DyPdBi", "space_group": "F-43m", "property": "a calculation that gave no result", "of": {"calculation": "the study of a defect in DD-RSH-CAM", "settings": {"put": "vacancy", "on": "Bi"}}, "method": {"name": "the study of a defect in DD-RSH-CAM, for the crystal as relaxed in r²SCAN", "program": "our DFT code"}, "notes": ["The remaining notes are on the crystal's structure and ground state.", "Dy is calculated as trivalent, with its 4f electrons held in the core, so their moment and levels are left out. Its PAW file is pslibrary's, regenerated with an added f projector that was set by agreement with VASP.", "Without spin–orbit coupling, the gap in r²SCAN of a compound of Pb, Bi or Po can be far wider than the real one, as it is in PbTe and Bi₂Te₃.", "The ground state's values with spin–orbit coupling are our DFT code's without it, plus the changes that VASP finds in r²SCAN, since our DFT code can't add it with our PAW files that hold 4f electrons in the core."], "structure": {"cell": {"a": 6.668}, "sites": [["Dy", "4a", 0, 0, 0], ["Pd", "4c", 0.25, 0.25, 0.25], ["Bi", "4b", 0.5, 0.5, 0.5]], "relaxed_in": "r²SCAN", "starting_structure": "a calculated one from the Materials Project"}, "ground_state": {"method": "r²SCAN", "program": "our DFT code", "energy_above_hull_meV_per_atom": 0, "magnetic_order_without_4f_moments": "none"}, "notes_on_the_results": {"notes": ["In r²SCAN the crystal has almost no gap, so it has no permittivity from which to take a share of exact exchange."]}}